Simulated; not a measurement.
{"formula": "Ca2Ir4Ge3Si", "space_group": "P-4m2", "property": "band gap", "method": {"name": "HSE06, without phonons or spin–orbit coupling", "program": "dft", "known_error": "In our tests HSE06 closed several narrow gaps, of up to 0.3 eV, and an optical one of 0.75 eV. A zero can also be false where the real crystal has a lower symmetry."}, "values": {"band_gap_eV": 0.0, "band_gap_with_spin_orbit_eV": null}, "structure": {"cell": {"a": 4.166, "c": 10.187}, "sites": [["Ca", "2g", 0, 0.5, 0.2499], ["Ir", "1a", 0, 0, 0], ["Ir", "1b", 0.5, 0.5, 0], ["Ir", "2g", 0, 0.5, 0.6254], ["Ge", "1c", 0.5, 0.5, 0.5], ["Ge", "2g", 0, 0.5, 0.8695], ["Si", "1d", 0, 0, 0.5]], "relaxed_in": "r²SCAN", "starting_structure": "a calculated one from the Alexandria database"}, "ground_state": {"method": "r²SCAN", "program": "dft", "energy_above_hull_meV_per_atom": 61, "band_gap_eV": 0.0, "band_gap_with_spin_orbit_eV": 0.0, "magnetic_order": "none"}, "notes_on_the_results": {"notes": ["HSE06 with spin–orbit coupling wasn't run, since so plain a metal would have no gap with it either."]}, "run_times": {"this_property": ["HSE06 single point with band energies (10 atoms, 147 k-points, bands at 11 k-points): 49 s on 16 vCPUs (AMD EPYC)."]}}